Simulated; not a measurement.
{"formula": "ZnSnSb2", "space_group": "I-42d", "property": "point defect", "of": {"defect": "interstitial Sn"}, "method": {"name": "r²SCAN+rVV10 supercell at one k-point, searched from several starting structures in PBEsol, corrected for its size, and set against HSE06's band edges", "program": "VASP 6.6.1, with our DFT code for the band edges and the permittivity, and pydefect 0.10.1 for the correction", "known_error": "This sort of defect wasn't checked systematically, but donors' levels deeper than 0.1 eV were 0.4 eV from measured ones on average, and anion vacancies' 0.6 eV; formation energies were 0.5 eV off for Schottky and Frenkel pairs, nearly all in halides, and a like calculation of neutral oxygen vacancies was 0.8 eV off."}, "notes": ["Only its likeliest places were calculated, so a lower one may have been missed. Only the nearest neighbours are listed, so longer bonds may be left out.", "The remaining notes are on the crystal's structure and ground state.", "With spin–orbit coupling a gap in r²SCAN+rVV10 is usually too narrow, so it needn't be nearer the real one than the gap without."], "caution": "Some of these results are doubtful; see the notes after them.", "structure": {"cell": {"a": 6.277, "c": 12.607}, "sites": [["Zn", "4a", 0, 0, 0], ["Sn", "4b", 0, 0, 0.5], ["Sb", "8d", 0.2234, 0.25, 0.125]], "relaxed_in": "r²SCAN+rVV10", "starting_structure": "a calculated one from the Materials Project"}, "values": {"host_band_gap_eV": 0.57, "stable_charges": [2, 0], "further_charges_may_be_stable": true, "transition_levels": [{"charges": "+2/0", "above_valence_band_eV": 0.41, "below_conduction_band_eV": 0.16}], "formation_energy_with_fermi_level_at_valence_band_top_eV": {"+2": 1.85, "0": 2.67}, "formation_energy_with_fermi_level_in_mid_gap_eV": 2.42, "growth_for_these_energies": {"favours_the_defect": "most", "chemical_potentials_from_elements_at_0_K_eV": {"Sn": 0.0}, "in_equilibrium_with": ["elemental Sn"]}, "opposite_growth": {"chemical_potentials_from_elements_at_0_K_eV": {"Sn": -0.16}, "in_equilibrium_with": ["solid ZnSb₂ (structure by analogy)"], "adds_to_formation_energy_eV": 0.16}}, "ground_state": {"method": "r²SCAN+rVV10", "program": "our DFT code", "energy_above_hull_meV_per_atom": 0, "magnetic_order": "none"}, "notes_on_the_results": {"notes": ["Charges from +4 to 0 were calculated, in a supercell of 48 atoms whose images lie 11.8 Å apart. There, at one mean-value k-point, away from Γ, VASP relaxed 19 defect structures with PBEsol, and then, with r²SCAN+rVV10, the best at each charge that the defect held. A relaxation stops, often at its first step in the second functional, once it is predicted to gain under 4 meV more in the first or 8 meV in the second, and that gain is counted. One that runs out of steps may have up to 50 meV left. The size correction (after Kumagai and Oba) uses a static permittivity of 15.2 to 15.4 by axis, from our DFT code's perturbation theory with r²SCAN. That functional gives this crystal a direct gap of only 0.26 eV, so the permittivity is a rough one, from a coarse k-mesh that avoids the points of high symmetry.", "Aligned by the mean electrostatic potential, HSE06's valence-band top lies 0.15 eV below r²SCAN+rVV10's, and its conduction-band bottom 0.19 eV above r²SCAN+rVV10's, whose gap is 0.24 eV with the supercell's settings. Spin–orbit coupling is left out, and may narrow that gap by up to a few tenths of an eV. Unless it is said below, a deep level stays put while those edges move, so its depth changes by that edge's shift.", "The level (+2/0) takes more than one electron at once (negative U), and there the charge +1 lies 0.15 eV higher by a hydrogen-like estimate.", "At a charge of +2, it has 2 Zn at 2.82 Å, 6 Sb at 3.03 to 3.31 Å and 2 Sn at 3.08 Å. At a charge of 0, it has 2 Sn at 2.83 to 3.14 Å, 4 Sb at 2.86 to 3.26 Å and 1 Zn at 2.89 Å, and one Sb atom has moved 1.3 Å off its site.", "No run was made at a negative charge, since the search stops where PBEsol shows no level of the defect's own for more electrons, so such a state isn't ruled out.", "The remaining notes are on the crystal's structure and ground state.", "In r²SCAN+rVV10, a gap as narrow as this crystal's is often half the real one, or less."]}, "run_times": {"this_property": ["Our DFT code, r²SCAN single point, 2 runs (8 atoms): 7 s (36 k-points) and 10 s (147 k-points) on 4 vCPUs (AMD EPYC).", "Our DFT code, r²SCAN single point with band energies, 5 runs (8 atoms): from 10 s (75 k-points, bands at 4 k-points) to 23 s (5×5×5 k-mesh, bands at 61 k-points) on 4 vCPUs (AMD EPYC), summing to 68 s.", "Our DFT code, HSE06 single point with band energies, 2 runs (8 atoms, 75 k-points, bands at 3 k-points): 73 s to 1.9 min each on 16 vCPUs (AMD EPYC).", "Our DFT code, r²SCAN DFPT permittivity and Born charges with their ground state (8 atoms, 32 k-points): 4.1 min on 4 vCPUs (AMD EPYC).", "Our DFT code, r²SCAN DFPT Γ-point phonons with their ground state (8 atoms, 32 k-points): 21 min on 4 vCPUs (AMD EPYC).", "pydefect, finite-size charge corrections, 15 runs: 2 s each on 4 vCPUs (Intel Xeon), summing to 30 s.", "Its runs, timed or not, include those on the perfect crystal, and any on an element, but not those behind its hull of competing phases."]}}